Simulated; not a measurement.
{"step": "CH3CH(CH3)CH(CH3)CH3* → CH3CH(CH3)C(CH3)CH3* + H*", "face": "CsCl-type RuSi(110)", "about": "Part of a network of reactions for the thermal atomic layer deposition of RuSi on itself. The slab was cut from the crystal at rev-vdW-DF2's lattice (a = 2.931 Å), and is 6.3 Å thick, with its lowest 50% of atoms held and Ru and Si outermost. In rev-vdW-DF2 it had the lowest surface energy of 8 endings of 5 low-index faces that aren't polar, each in its smallest cell, at chemical potentials midway between those of the film's equilibria with its two neighbouring solids. In rev-vdW-DF2's tests of this slab with Cl, CO and an adatom, a finer k-mesh than the energies' moved an energy of adsorption by up to 0.03 eV (1.5%), a wider cell (where the site was the same) by 0.02 eV (1.1%), and more held layers by 0.04 eV (2.2%), where the percentages are of those energies' mean size. The film is taken to be this form of the crystal, though it may grow in another, or be amorphous.", "method": "Plane-wave PAW DFT in our DFT code. rev-vdW-DF2 made the structures and vibrations, from starts that learned potentials proposed, and r²SCAN+rVV10, optB88-vdW and RPBE are single points on those structures. optB88-vdW is close kin to rev-vdW-DF2, so their agreement shows little, and RPBE has no dispersion, so it binds large fragments too weakly. A star marks what is adsorbed. Each fragment is alone in its cell on a clean face, where a film that grows is crowded and rough. Energies are electronic, with no zero-point energy unless they say so. The slab is Ru32Si32, with its lowest 32 atoms held, in a cell of 0.97 nm² by 25 Å, with a dipole correction. Its k-mesh is 2×2 shifted for structures and 3×3 for energies, which are extrapolated from a Gaussian smearing of 0.2 eV. Each energy had a search for lower electronic states. rev-vdW-DF2's also tested for a magnet, and the other methods have spin only where it found one. Wavenumbers are with the slab held still, so by the reduced mass the stretch of a bond to one of its atoms is too low, by up to about half where that atom is much the lighter. Reactants and products are each at their lowest found, and apart, from runs that aren't among those timed here. Free molecules and solids were relaxed in rev-vdW-DF2 too, in cells and meshes of their own, and each method has one cutoff for them and the slab. Atoms count as bonded within 1.22 times the sum of their covalent radii plus 0.1 Å, and hollows of different stacking aren't told apart.", "search": "The learned potential PET-MAD began 18 scans and 40 guesses with the bonds half made, and refined the lowest, which it also tried at 24 other places. Another learned potential climbed from 32 copies of the lowest tops. DFT tried 2 of the lowest paths, and a lower one may exist. Moves between sites and conformers are taken to be faster than the step. One calculator jumped between all these structures, which is the likely cause of any warning on its trajectory's energy.", "known_errors": ["Against 15 barriers of small molecules on Ru, Rh, Ir and NiAl, derived from measurements (three are those of functionals that match molecular beams, one of them RPBE), the mean absolute error was 0.41 eV (46% of the mean size) in rev-vdW-DF2, 0.50 (55%) in r²SCAN+rVV10, 0.35 (39%) in optB88-vdW and 0.16 (18%) in RPBE. On average rev-vdW-DF2 put the 7 from the gas 0.56 eV (77%) too low, the 5 splittings on the surface 0.29 eV (31%) too low and the 3 recombinations 0.28 eV (22%) too high. In rev-vdW-DF2, 29 differences between them of over 0.2 eV (0.87 on average) were 58% off, and 86% had the right sign. So rev-vdW-DF2 missed our pass mark (0.2 eV and 25%, with differences under 50% off and 85% right in sign). RPBE met it. Trends between faces are barely tested. No measured case had a halogen, a precursor or a large ligand, or was on Mo or a silicide.", "A random 162 steps were searched again on PET-MAD alone, about three times as hard and from another seed. In rev-vdW-DF2 its top was over 0.1 eV lower (about 14% of a typical barrier) in 24, and that much higher in 11. Only 10 of the lower ones were converged saddles that lead to the products, and those were at most 0.5 eV lower.", "As a test of the program alone, VASP made r²SCAN+rVV10 single points on the same structures for 1099 steps of smaller fragments without spin. Its barriers differed from our DFT code's by a mean 0.004 eV (0.6% of their mean size), and by at most 0.03."], "outcome": "The top is a saddle that was converged on DFT's forces, with a negative curvature along its mode. DFT relaxations from its two sides gave the structures before and after it. Those could stop at 0.05 eV/Å, so either may be a shelf and no true minimum.", "top_above_the_reactants_eV": {"rev-vdW-DF2": 1.37, "r²SCAN+rVV10": 1.43, "optB88-vdW": 1.47, "RPBE": 1.85, "range": "0.48 eV, 31% of their mean size (0.10 eV without RPBE)"}, "top_above_the_free_molecule_eV": {"rev-vdW-DF2": 0.77, "r²SCAN+rVV10": 0.72, "optB88-vdW": 0.78, "RPBE": 2.23, "range": "1.51 eV, 134% of their mean size (0.06 eV without RPBE)", "signs": "agree"}, "reaction_energy_eV": {"rev-vdW-DF2": 0.7, "r²SCAN+rVV10": 0.74, "optB88-vdW": 0.66, "RPBE": 1.15, "range": "0.49 eV, 60% of their mean size (0.08 eV without RPBE)", "signs": "agree"}, "rates": {"about": "By transition-state theory, at kT/h over the highest in free energy of the top and the two sides, with no tunnelling, diffusion or count of equivalent paths. Where two fragments meet, a constant is per site, and is to be multiplied by both coverages. The adsorbate's atoms vibrate harmonically on a rigid slab, with imaginary modes and those under 50 cm⁻¹ raised to that, which understates the entropy of what is loosely bound.", "°C": [200, 300, 400], "forward": {"rev-vdW-DF2_zero_point_change_to_the_top_eV": -0.14, "rev-vdW-DF2_prefactor_over_the_top_at_300_°C_per_s": "6.5e+11", "log10_rate_constant_per_s": {"rev-vdW-DF2": [-1.4, 1.0, 2.6], "r²SCAN+rVV10": [-2.0, 0.5, 2.2], "optB88-vdW": [-2.4, 0.1, 1.9], "RPBE": [-6.4, -3.2, -0.9], "range": [5.0, 4.2, 3.5], "range_without_RPBE": [1.0, 0.9, 0.7]}}, "backward": {"rev-vdW-DF2_zero_point_change_to_the_top_eV": 0.02, "rev-vdW-DF2_prefactor_over_the_top_at_300_°C_per_s": "5.8e+12", "log10_rate_constant_per_s": {"rev-vdW-DF2": [5.3, 6.6, 7.6], "r²SCAN+rVV10": [5.2, 6.5, 7.4], "optB88-vdW": [3.9, 5.4, 6.5], "RPBE": [5.1, 6.5, 7.4], "range": [1.4, 1.2, 1.1], "range_without_RPBE": [1.4, 1.2, 1.1]}}, "from_the_gas": {"about": "Of an ideal gas that is trapped at every collision, and then either leaves or takes this step, on 15 sites a nm².", "collisions_per_site_and_s_at_10_Pa": [8700.0, 7900.0, 7300.0], "log10_chance_per_collision": {"rev-vdW-DF2": [-11.7, -10.4, -9.4], "r²SCAN+rVV10": [-11.1, -9.9, -9.0], "optB88-vdW": [-11.7, -10.4, -9.4], "RPBE": [-27.3, -23.2, -20.4], "range": [16.2, 13.3, 11.4], "range_without_RPBE": [0.6, 0.5, 0.4]}}}, "in_rev-vdW-DF2": {"apart": {"CH3CH(CH3)CH(CH3)CH3*": "no bond to the slab", "CH3CH(CH3)C(CH3)CH3*": "C to 1 Si", "H*": "H to 1 Ru"}, "along_the_path": {"before": {"eV_against_the_top_on_the_structures_mesh": -1.34, "parting_C5–H6_Å": 1.14, "bonded": "no bond to the slab"}, "top": {"eV_against_the_top_on_the_structures_mesh": 0.0, "parting_C5–H6_Å": 1.91, "bonded": "C to 1 Ru; H to 1 Ru"}, "after": {"eV_against_the_top_on_the_structures_mesh": -0.01, "parting_C5–H6_Å": 2.13, "bonded": "C to 1 Ru; H to 1 Ru"}}, "at_the_top": {"bonds_to_the_slab_Å": {"C5–Ru(s)": [2.5], "H6–Ru(s)": [1.63]}, "own_bonds_Å": {"C1–C5": 1.53, "C5–C7": 1.53, "C5–C11": 1.55, "C11–C13": 1.53, "C11–C17": 1.53}, "bader_charge_e": -0.2, "bader_charges_e": {"C1": 0.02, "C5": -0.09, "C7": 0.02, "C11": 0.06, "C13": 0.01, "C17": 0.01}, "work_function_eV": {"clean": 5.14, "with_it": 4.31}, "d_band_centre_of_the_bonded_atoms_when_clean_eV": -1.33, "largest_move_of_a_slab_atom_Å": 0.24, "wavenumbers_cm-1": "291i 59 68 74 97 164 181 202 263 278 294 318 324 379 391 409 436 452 522 701 858 880 911 924 936 971 1009 1068 1080 1129 1151 1187 1257 1287 1313 1341 1359 1365 1379 1407 1415 1425 1432 1434 1436 1453 1933 2703 2828 2866 2873 2925 2931 2965 2969 2985 3001 3005 3023 3025", "structure_Å": "C1 0.00 0.00 2.89; H2 -1.00 -0.30 2.55; H3 0.21 1.00 2.48; H4 -0.05 0.11 4.00; C5 1.11 -1.00 2.57; H6 1.90 -2.16 1.28; C7 2.44 -0.36 2.97; H8 2.57 0.62 2.47; H9 3.32 -0.97 2.74; H10 2.43 -0.17 4.07; C11 0.85 -2.29 3.39; H12 0.67 -1.89 4.41; C13 -0.42 -3.05 3.02; H14 -0.27 -3.61 2.06; H15 -1.30 -2.41 2.90; H16 -0.65 -3.83 3.77; C17 2.02 -3.27 3.53; H18 2.28 -3.75 2.57; H19 2.93 -2.79 3.92; H20 1.75 -4.08 4.22; Ru(s) 1.22 -1.28 0.09"}}, "notes": ["In RPBE the reactant lies above the free molecule at this structure, so that method's rates here mean little.", "No barrier was sought between the gas and its adsorbed state."], "run_times": ["a search for a fragment's poses with the learned potential PET-MAD (84 atoms): 474 s on 16 vCPUs (AMD EPYC).", "a search for a step's saddles with the learned potential PET-MAD (84 atoms): 858 s on 16 vCPUs (Intel Xeon).", "rev-vdW-DF2 search for a saddle and its ends in our DFT code, with the learned potential PET-MAD choosing the steps (84 atoms): 421 s on 16 vCPUs (AMD EPYC).", "rev-vdW-DF2 relaxation of a slab in our DFT code (64 atoms): 22 s on 16 vCPUs (AMD EPYC).", "rev-vdW-DF2 single point on a slab in our DFT code, with a search for lower electronic states, 3 runs (64 to 84 atoms): 13 to 449 s each on 16 vCPUs (AMD EPYC, Intel Xeon).", "r²SCAN+rVV10 single point on a slab in our DFT code, with a search for lower electronic states, 2 runs (64 to 84 atoms): 79 to 363 s each on 16 vCPUs (AMD EPYC).", "optB88-vdW single point on a slab in our DFT code, with a search for lower electronic states, 2 runs (64 to 84 atoms): 22 to 47 s each on 16 vCPUs (AMD EPYC).", "RPBE single point on a slab in our DFT code, with a search for lower electronic states, 2 runs (64 to 84 atoms): 19 to 34 s each on 16 vCPUs (AMD EPYC).", "searches for saddles and their ends with a learned potential, and not DFT (84 atoms): 6 s on one shared H100.", "rev-vdW-DF2 force constants of an adsorbate by finite differences in our DFT code, 4 runs (84 atoms): 300 to 767 s each on 16 vCPUs (AMD EPYC, Intel Xeon)."]}